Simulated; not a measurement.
{"formula": "Ta4Ir5In", "space_group": "Pmmm", "property": "plasma frequency and Fermi velocity", "method": {"name": "r²SCAN", "program": "The DFT code and BoltzTraP2 26.3.1", "known_error": "In our tests on 28 metals, its plasma frequencies missed the measured ones by 13% in the median and were mostly too high, most of all in the magnets Fe and FeSn, at 1.7 and 2.6 times the measured."}, "notes": ["BoltzTraP2 interpolated the bands from 600 irreducible k-points. The sums over the Fermi surface are at 300 K, without spin–orbit coupling. The plasma frequency is Drude's, unscreened. All electrons are taken to have one mean free path λ, which isn't calculated. Correlations that make electrons heavier are left out."], "structure": {"cell": {"a": 2.89, "b": 3.795, "c": 14.642}, "sites": [["Ta", "2q", 0, 0, 0.0966], ["Ta", "2q", 0, 0, 0.2959], ["Ir", "1f", 0.5, 0.5, 0], ["Ir", "2t", 0.5, 0.5, 0.1963], ["Ir", "2t", 0.5, 0.5, 0.3929], ["In", "1c", 0, 0, 0.5]], "relaxed_in": "r²SCAN", "starting_structure": "a calculated one from the Alexandria database"}, "values": {"plasma_frequency_eV": 5.27, "rms_fermi_velocity_1e5_m_per_s": 4.93, "resistivity_times_mean_free_path_1e-16_ohm_m2": 9.62, "lowest_plasma_frequency_eV": 2.61, "highest_plasma_frequency_eV": 6.63, "resistivity_times_mean_free_path_along_best_axis_1e-16_ohm_m2": 6.07, "resistivity_times_mean_free_path_along_worst_axis_1e-16_ohm_m2": 35.6}, "ground_state": {"method": "r²SCAN", "program": "dft", "energy_above_hull_meV_per_atom": 61, "magnetic_order": "none"}, "notes_on_the_results": {"notes": ["The plasma frequency is 6.63 eV along a, 5.71 along b and 2.61 along c, with a root mean square of 5.27. On their own k-mesh, these sums have 0.70 states per eV and atom at the Fermi level.", "The resistivity times λ is 6.07 × 10⁻¹⁶ Ω m² along a, 8.41 along b and 35.6 along c, with a harmonic mean of 9.62."]}, "run_times": {"this_property": ["r²SCAN single point with band energies, 5 runs (10 atoms, 280 k-points): from 6 s (bands at 105 k-points) to 29 s (bands at 320 k-points) on 16 vCPUs, summing to 83 s.", "BoltzTraP2, band interpolation and Boltzmann transport, 3 runs (10 atoms, 11 bands): from 8 s (105 irreducible k-points) to 13 s (600 irreducible k-points) on 4 vCPUs (AMD EPYC), summing to 30 s.", "Together these used 24 vCPU-minutes."]}}